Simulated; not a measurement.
{"formula": "MgPd3B", "space_group": "P4/mbm", "property": "Bader charges", "method": {"name": "r²SCAN, with Bader's analysis of the density", "program": "our DFT code", "known_error": "In our tests on over 100 crystals, our DFT code's and VASP's mean charges of an element differed by 0.01 e in the median, and by about 0.3 e at most, in perchlorates, where our DFT code's match a calculation with all the electrons."}, "notes": ["A Bader charge is not an oxidation state: in a salt it's usually smaller, and in an alloy it also counts how the atoms share the space.", "Our own script averages the atoms' charges, and gives any maximum of the density on a bond between two like atoms of a non-metal or metalloid to those atoms.", "Electrons between the atoms, as in an electride, count as an atom's unless the density has a maximum there."], "values": {"mean_charges_e": {"Mg": 1.6, "Pd": -0.58, "B": 0.13}, "mean_basin_volumes_Å3": {"Mg": 5.9, "Pd": 19.4, "B": 6.5}}, "structure": {"cell": {"a": 5.724, "c": 4.319}, "sites": [["Mg", "2c", 0, 0.5, 0.5], ["Pd", "2b", 0, 0, 0.5], ["Pd", "4g", 0.195, 0.695, 0], ["B", "2a", 0, 0, 0]], "relaxed_in": "r²SCAN", "starting_structure": "a calculated one from the Alexandria database"}, "ground_state": {"method": "r²SCAN", "program": "our DFT code", "energy_above_hull_meV_per_atom": 76, "magnetic_order": "none"}, "run_times": {"this_property": ["Our DFT code, r²SCAN single point with Bader charges (10 atoms, 576 k-points): 54 s on 4 vCPUs (Intel Xeon)."]}}